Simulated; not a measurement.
{"title": "SbH₃(g) → SbH₂* + H*, at two bonded surface atoms (bare In and bare As) on InAs(110)", "sort": "dissociative adsorption", "process": "epitaxy on InAs from the vapour, or its doping, pretreatment or contamination", "equation": "SbH₃(g) → SbH₂* + H*", "surface": "InAs(110): unreconstructed, and the face of cleavage rather than the usual one of growth. It is clean. The site is two bonded surface atoms (In and As), which are bare. In the equation, * marks a group on the surface.", "molecules": ["stibine"], "series": [{"series": "dissociative adsorption, as the reaction changes (crystal: InAs; face: (110); cover of the other sites: none; at two bonded surface atoms (bare In and bare As))", "what_changes": "the reaction", "here": "SbH₃(g) → SbH₂* + H*"}, {"series": "dissociative adsorption, as the crystal changes (reaction: SbH₃(g) → SbH₂* + H*; face: (110); cover of the other sites: none; site: two bonded surface atoms)", "what_changes": "the crystal", "here": "InAs, at two bonded surface atoms (bare In and bare As)"}], "method": {"slab": "The slab has 5 atomic layers, and was built at the bulk's r²SCAN+rVV10 lattice constants. Its lowest layer is held, as is the underside's ending of H. The top's reconstruction and cover were chosen, and weren't tested against others. For this record DFT relaxed all but the 24 held atoms of the slab's 72 (In₃₀As₃₀H₁₂), in a periodic cell of 12.90 by 12.17 Å at 90° (1.57 nm²) that is 27.5 Å high.", "dft": "Plane-wave PAW DFT in our DFT code, with a cutoff of 510 eV (around which the plane waves fade out), a 2×2 mesh of k-points shifted from Γ by 0.5 and 0.5 of a step, Gaussian smearing of 0.02 eV and a dipole correction. Each gas is one molecule in a box, at the same cutoff. Structures were converged on r²SCAN+rVV10's own forces, to 0.03 eV/Å unless a doubt says otherwise, by our optimiser, in which a learned potential only chooses the next point. Each energy is then a single point with a search for lower electronic states, magnetic ones included. The values in HSE06-D3(BJ), rev-vdW-DF2, RPBE and ωB97M-V are such single points on r²SCAN+rVV10's structures, and not those methods' own minima or saddles. RPBE has no dispersion term, so can put a state that dispersion binds, as it does a large adsorbed molecule, far too high.", "search": "Paths were searched with the potential PET-MAD (PET-MAD-S 1.6, learned from r²SCAN without spin), with D3(BJ) added. From 2 choices of reacting atoms it relaxed 112 poses with the bonds half made, tried to climb from 16 of them to saddles, and drove the bonds from 10 other starts, and found 22 paths, repeats included. The choices were of these sorts: SbH₂ goes to the In atom and H to the As atom; SbH₂ goes to the As atom and H to the In atom. 5 of the lowest paths were then tried in DFT. The record gives one that runs downhill from the gas if there is one, and otherwise the lowest, preferring those without side reactions. Each saddle has a negative curvature in DFT, and was followed down on both sides. A lower path, or another reaction altogether, may exist. Any barrier between the gas and the path's start wasn't searched for in DFT.", "zero_point_terms": "They are harmonic, from the vibrations of 10 atoms at and around the reacting bonds, with all the others held. Each is for r²SCAN+rVV10's own states, and needn't suit a method whose value is between others.", "warnings": "The optimiser's points go through the program's interface for dynamics, which can warn of a trajectory's energy whenever the search jumps to an unrelated structure. A real change of electronic state at a given structure shows against its single point, and is then listed as a doubt."}, "known_errors": ["This sort of step missed our check against measurements. Against 3 measured activation energies of hydrides' and HCl's sticking on Si(001) and Ge(001), with zero-point terms added and the lowest of our mechanisms for each, r²SCAN+rVV10 was off by 0.33 eV on average (98% of their mean size), and too low in each. On the same structures the error was 0.26 eV (77%) in HSE06-D3(BJ), 0.21 eV (62%) in rev-vdW-DF2, 0.19 eV (57%) in RPBE. An apparent activation energy of sticking is only a rough measure of the saddle's energy from the gas.", "In 94 random steps of this kind, a second search with two to four times the tries found a path more than 0.1 eV lower, or one with no barrier, in 6, where barriers averaged 1.0 eV. Six slower ones hadn't ended, and neither search can find a mechanism that wasn't among its routes.", "On our structures, mostly of non-metals, VASP's single points repeated 133 of r²SCAN+rVV10's barriers to 0.008 eV on average (1% of their mean size), and 159 reaction energies to 0.012 eV (1%). A finer k-mesh moved such values by under 0.01 eV on average (under 1%), and by 0.17 eV at most.", "Energies are electronic ones, extrapolated to no smearing, with no zero-point, thermal or entropy terms and no spin–orbit coupling. They hold for this slab and coverage, and the slab's size wasn't varied for this case."], "reacting_bonds": {"site_and_mechanism": "SbH₂ goes to the In atom and H to the As atom", "bonds_to_form": ["Sb73–In8", "H74–As4"], "bonds_to_break": ["Sb73–H74"]}, "outcome": "One saddle was found on the path.", "values": [{"quantity": "barrier", "definition": "The energy of the saddle less that of the adsorbed complex. The path itself starts 0.13 eV above the latter, and no barrier between those two was calculated.", "eV": {"r²SCAN+rVV10": 1.03, "HSE06-D3(BJ)": 1.09, "rev-vdW-DF2": 0.93, "RPBE": 0.98, "ωB97M-V": 1.37}, "agreement": "The slab's 4 methods with dispersion span 0.44 eV, or 43% of r²SCAN+rVV10's value.", "zero_point_term_to_add_eV": {"r²SCAN+rVV10": -0.09}}, {"quantity": "saddle's energy from the gas", "definition": "The energy of the saddle less that of the reactants apart. It's negative where the saddle lies below the gas's level.", "eV": {"r²SCAN+rVV10": 0.42, "HSE06-D3(BJ)": 0.28, "rev-vdW-DF2": 0.46, "RPBE": 0.95, "ωB97M-V": 0.72}, "agreement": "The slab's 4 methods with dispersion agree on the sign, and span 0.44 eV, or 105% of r²SCAN+rVV10's value. RPBE, without dispersion, has the same sign as r²SCAN+rVV10.", "zero_point_term_to_add_eV": {"r²SCAN+rVV10": -0.05}}, {"quantity": "reverse barrier", "definition": "The energy of the saddle less that of the path's end.", "eV": {"r²SCAN+rVV10": 1.01, "HSE06-D3(BJ)": 1.08, "rev-vdW-DF2": 0.93, "RPBE": 0.91, "ωB97M-V": 1.34}, "agreement": "The slab's 4 methods with dispersion span 0.41 eV, or 41% of r²SCAN+rVV10's value.", "zero_point_term_to_add_eV": {"r²SCAN+rVV10": -0.09}}, {"quantity": "adsorption energy", "definition": "The energy of the adsorbed complex less that of the reactants apart. It's negative where the gas binds, before it reacts. Only places near the reacting sites were searched.", "eV": {"r²SCAN+rVV10": -0.6, "HSE06-D3(BJ)": -0.81, "rev-vdW-DF2": -0.47, "RPBE": -0.03, "ωB97M-V": -0.65}, "agreement": "The slab's 4 methods with dispersion agree on the sign, and span 0.34 eV, or 57% of r²SCAN+rVV10's value.", "zero_point_term_to_add_eV": {"r²SCAN+rVV10": 0.04}}, {"quantity": "reaction energy", "definition": "The energy of the path's end less that of the reactants apart. It's negative where the step releases energy. The product is the minimum in which this path ends, and may not be the lowest.", "eV": {"r²SCAN+rVV10": -0.58, "HSE06-D3(BJ)": -0.8, "rev-vdW-DF2": -0.48, "RPBE": 0.04, "ωB97M-V": -0.62}, "agreement": "The slab's 4 methods with dispersion agree on the sign, and span 0.32 eV, or 55% of r²SCAN+rVV10's value. RPBE, without dispersion, has the opposite sign to r²SCAN+rVV10.", "zero_point_term_to_add_eV": {"r²SCAN+rVV10": 0.05}}, {"quantity": "reaction energy to the lowest product found", "definition": "The same equation's energy, to the lowest product of a separate search over sites and conformers, which a learned potential proposed and DFT relaxed. No path to that product was calculated. This case's series take this value. Its route or site, before it relaxed: SbH₂ goes to the In atom and H to the As atom. In it As4 is bonded to H74, In7, In16 and In8; In8 is bonded to As5, As20, As4 and Sb73; Sb73 is bonded to H76, H75 and In8; H74 is bonded to As4.", "eV": {"r²SCAN+rVV10": -0.93, "HSE06-D3(BJ)": -1.16, "rev-vdW-DF2": -0.79, "RPBE": -0.33, "ωB97M-V": -0.99}, "agreement": "The slab's 4 methods with dispersion agree on the sign, and span 0.37 eV, or 40% of r²SCAN+rVV10's value. RPBE, without dispersion, has the same sign as r²SCAN+rVV10."}], "rate_constants": {"about": "log₁₀ of rates in s⁻¹ over one saddle at one site, by harmonic transition-state theory. Each takes its method's energies, and r²SCAN+rVV10's quantum vibrations of the atoms that the zero-point terms cover, with those under 50 cm⁻¹ raised to that. The spread is that of the methods with dispersion. It isn't the whole error, since tunnelling, other paths, anharmonic motion and the other atoms' entropy are left out. None is given where a barrier is too low for the theory, or from a molecule that the method binds by under 3kT. They haven't been checked against measurements, and aren't rates of growth or etching.", "tables": [{"of": "From the gas over the saddle. It's for a free site and an ideal gas at 1 Torr, and holds while adsorbed molecules mostly desorb again. None is given where they would mostly fill the site.", "rates": [{"celsius": 400, "log10_per_second": {"r²SCAN+rVV10": -0.6, "HSE06-D3(BJ)": 0.4, "rev-vdW-DF2": -0.9, "RPBE": -4.5, "ωB97M-V": -2.8}, "spread_in_decades": 3.2}, {"celsius": 550, "log10_per_second": {"r²SCAN+rVV10": 0.1, "HSE06-D3(BJ)": 0.9, "rev-vdW-DF2": -0.1, "RPBE": -3.1, "ωB97M-V": -1.8}, "spread_in_decades": 2.7}, {"celsius": 700, "log10_per_second": {"r²SCAN+rVV10": 0.6, "HSE06-D3(BJ)": 1.3, "rev-vdW-DF2": 0.4, "RPBE": -2.2, "ωB97M-V": -1.0}, "spread_in_decades": 2.3}]}, {"of": "From the adsorbed complex over the saddle. The molecule can desorb instead, so this doesn't rank gases by how readily they react.", "rates": [{"celsius": 400, "log10_per_second": {"r²SCAN+rVV10": 5.5, "HSE06-D3(BJ)": 5.0, "rev-vdW-DF2": 6.3, "RPBE": null, "ωB97M-V": 3.0}, "spread_in_decades": 3.3}, {"celsius": 550, "log10_per_second": {"r²SCAN+rVV10": 6.8, "HSE06-D3(BJ)": 6.5, "rev-vdW-DF2": 7.4, "RPBE": null, "ωB97M-V": 4.8}, "spread_in_decades": 2.6}, {"celsius": 700, "log10_per_second": {"r²SCAN+rVV10": 7.8, "HSE06-D3(BJ)": 7.4, "rev-vdW-DF2": 8.3, "RPBE": null, "ωB97M-V": 6.0}, "spread_in_decades": 2.3}]}, {"of": "Backwards from the path's end over the saddle.", "rates": [{"celsius": 400, "log10_per_second": {"r²SCAN+rVV10": 5.9, "HSE06-D3(BJ)": 5.3, "rev-vdW-DF2": 6.4, "RPBE": 6.6, "ωB97M-V": 3.4}, "spread_in_decades": 3.0}, {"celsius": 550, "log10_per_second": {"r²SCAN+rVV10": 7.2, "HSE06-D3(BJ)": 6.7, "rev-vdW-DF2": 7.6, "RPBE": 7.8, "ωB97M-V": 5.1}, "spread_in_decades": 2.5}, {"celsius": 700, "log10_per_second": {"r²SCAN+rVV10": 8.1, "HSE06-D3(BJ)": 7.7, "rev-vdW-DF2": 8.5, "RPBE": 8.6, "ωB97M-V": 6.3}, "spread_in_decades": 2.2}]}]}, "states": {"about": "All of these are r²SCAN+rVV10's, unless a key names another method. An atom's number is its place in the cell, and a bonded neighbour is any atom within about 1.3 times the sum of the covalent radii, which at a saddle can be a mere contact. Energies count from the surface before the step, with any arriving gas far away. An imaginary wavenumber is from DFT's curvature along a direction that the optimiser's model gave, so its size is a lower limit. Stiff vibrations are the harmonic ones above 1300 cm⁻¹, of the atoms around the reacting bonds alone. A slab's gap and edges are those of the whole thin slab at its k-points, surface states and underside included, so they aren't the material's own. Those points omit Γ, so they can overstate even the slab's gap, and serve only to compare states. Where a molecule has no bound empty level, its LUMO is a state of its box. The dipole is the whole cell's, and is positive where its positive end is on top.", "in_order": [{"state": "the surface before the step", "is": "a minimum", "bonded_neighbours_Å": {"As4": "In7 2.61, In8 2.61, In16 2.65", "In8": "As20 2.60, As5 2.61, As4 2.61"}, "bader_charges_e": {"As4": -0.68, "In8": 0.74}, "gap_eV": {"r²SCAN+rVV10": 1.79, "HSE06-D3(BJ)": 2.13}, "band_edges_from_the_vacuum_eV": {"r²SCAN+rVV10": {"highest_filled": -5.36, "lowest_empty": -3.57}, "HSE06-D3(BJ)": {"highest_filled": -5.51, "lowest_empty": -3.38}}, "dipole_e_Å": 0.12}, {"state": "the arriving gas", "is": "a molecule of SbH₃", "lengths_Å": {"Sb73–H74": 1.71}, "stiff_vibrations_per_cm": [1952, 1958, 1958], "bonded_neighbours_Å": {"Sb73": "H76 1.71, H75 1.71, H74 1.71", "H74": "Sb73 1.71"}, "bader_charges_e": {"Sb73": 0.95, "H74": -0.32}, "homo_lumo_gap_eV": {"r²SCAN+rVV10": 6.06, "HSE06-D3(BJ)": 6.45}}, {"state": "the adsorbed complex", "is": "a minimum off the path, the lowest that was found with the gas whole, which may lie at another site", "energy_eV": -0.6, "lengths_Å": {"Sb73–H74": 1.7, "Sb73–In9": 3.09, "Sb73–As11": 3.87}, "stiff_vibrations_per_cm": [1961, 1985, 2003], "bonded_neighbours_Å": {"In9": "As21 2.61, As6 2.63, As5 2.64, Sb73 3.09", "As11": "In3 2.61, In2 2.62, In23 2.66", "Sb73": "H76 1.70, H74 1.70, H75 1.71, In9 3.09", "H74": "Sb73 1.70"}, "bader_charges_e": {"In9": 0.74, "As11": -0.73, "Sb73": 0.96, "H74": -0.27, "sum over the atoms from the gas": 0.11}, "gap_eV": {"r²SCAN+rVV10": 1.82, "HSE06-D3(BJ)": 2.16}, "dipole_e_Å": 0.35, "other_bonds_since_the_reactants": "In9–Sb73 formed"}, {"state": "the path's start", "is": "a minimum", "energy_eV": -0.48, "lengths_Å": {"Sb73–In8": 3.77, "H74–As4": 3.93, "Sb73–H74": 1.74}}, {"state": "the saddle", "is": "a saddle", "energy_eV": 0.42, "lengths_Å": {"Sb73–In8": 3.02, "H74–As4": 1.89, "Sb73–H74": 2.21}, "angles_deg": {"H74–Sb73–In8": 41, "Sb73–H74–As4": 168}, "imaginary_wavenumber_per_cm": 710, "stiff_vibrations_per_cm": [1918, 1928], "bonded_neighbours_Å": {"As4": "H74 1.89, In7 2.61, In16 2.67, In8 2.85", "In8": "H74 1.98, As20 2.59, As5 2.60, As4 2.85, Sb73 3.02", "Sb73": "H75 1.71, H76 1.72, In8 3.02", "H74": "As4 1.89, In8 1.98"}, "bader_charges_e": {"As4": -0.59, "In8": 0.77, "Sb73": 0.58, "H74": -0.18, "sum over the atoms from the gas": -0.21}, "gap_eV": {"r²SCAN+rVV10": 1.73, "HSE06-D3(BJ)": 2.05}, "dipole_e_Å": 0.11}, {"state": "the path's end", "is": "a minimum", "energy_eV": -0.58, "lengths_Å": {"Sb73–In8": 2.82, "H74–As4": 1.52, "Sb73–H74": 4.67}, "stiff_vibrations_per_cm": [1893, 1923, 2137], "bonded_neighbours_Å": {"As4": "H74 1.52, In7 2.64, In16 2.66, In8 2.84", "In8": "As5 2.63, As20 2.67, As4 2.84, Sb73 2.82", "Sb73": "H75 1.71, H76 1.72, In8 2.82", "H74": "As4 1.52"}, "bader_charges_e": {"As4": -0.34, "In8": 0.7, "Sb73": 0.52, "H74": -0.25, "sum over the atoms from the gas": -0.38}, "gap_eV": {"r²SCAN+rVV10": 1.81, "HSE06-D3(BJ)": 2.16}, "dipole_e_Å": 0.09}]}, "structures": {"about": "Positions in Å of the reacting groups and the atoms that hold them, with the vacuum along +z. The slab is periodic in its plane, so two bonded atoms may be printed a cell apart. The minima and saddles are r²SCAN+rVV10's.", "the path's start": "As4 2.16 4.27 16.29; As5 6.44 4.28 16.29; In7 0.00 5.54 15.57; In8 4.30 5.64 15.64; In16 2.16 2.98 13.98; As20 4.30 7.50 13.81; Sb73 4.11 8.02 18.56; H74 4.29 7.51 16.91; H75 2.69 7.06 18.70; H76 5.07 6.68 19.06", "the saddle": "As4 2.15 4.23 16.28; As5 6.46 4.22 16.31; In7 -0.02 5.50 15.57; In8 4.47 5.78 15.71; In16 2.18 2.99 13.92; As20 4.28 7.52 13.80; Sb73 3.90 7.37 18.22; H74 2.96 5.79 16.99; H75 2.19 7.38 18.34; H76 4.00 6.00 19.26", "the path's end": "As4 2.20 4.66 15.79; As5 6.45 4.25 16.34; In7 -0.24 5.62 15.55; In8 4.60 6.11 16.19; In16 2.14 2.87 13.83; As20 4.36 7.48 13.91; Sb73 4.01 7.68 18.46; H74 2.38 5.62 14.61; H75 2.36 7.25 18.30; H76 4.30 6.29 19.43"}, "run_times": ["relaxations with the learned potential PET-MAD and D3(BJ) (72 atoms): 22 s on 8 vCPUs (AMD EPYC).", "search for the step's paths with the learned potential PET-MAD and D3(BJ) (76 atoms): 738 s on 16 vCPUs (Intel Xeon).", "r²SCAN+rVV10 relaxation in our DFT code, with the learned potential PET-MAD choosing the steps, 7 runs (72 to 76 atoms): 62 to 313 s each on 16 vCPUs (AMD EPYC, Intel Xeon).", "r²SCAN+rVV10 single point in our DFT code, with a search for lower electronic states, 10 runs (72 to 76 atoms): 103 to 296 s each on 16 vCPUs (AMD EPYC, AMD EPYC 9755, Intel Xeon, Intel Xeon 6975P-C, Intel Xeon Platinum 8488C).", "r²SCAN+rVV10 relaxation of a molecule in our DFT code, with the learned potential PET-MAD choosing the steps (4 atoms): 17 s on 8 vCPUs (AMD EPYC).", "r²SCAN+rVV10 single point of a molecule in our DFT code, with a search for lower electronic states (4 atoms): 16 s on 8 vCPUs (AMD EPYC).", "r²SCAN+rVV10 search for saddles and their ends in our DFT code, with the learned potential PET-MAD choosing the steps (76 atoms): 1,290 s on 16 vCPUs (AMD EPYC).", "rev-vdW-DF2 single point of a molecule in our DFT code, with a search for lower electronic states (4 atoms): 13 s on 8 vCPUs (AMD EPYC).", "RPBE single point of a molecule in our DFT code, with a search for lower electronic states (4 atoms): 8 s on 8 vCPUs (AMD EPYC).", "HSE06-D3(BJ) single point of a molecule in our DFT code, with a search for lower electronic states (4 atoms): 15 s on 8 vCPUs (AMD EPYC).", "ωB97M-V single point of a molecule in our DFT code, with a search for lower electronic states (4 atoms): 74 s on 8 vCPUs (Intel Xeon).", "rev-vdW-DF2 single point in our DFT code, with a search for lower electronic states, 2 runs (72 to 76 atoms): 68 to 183 s each on 16 vCPUs (AMD EPYC, Intel Xeon 6975P-C).", "RPBE single point in our DFT code, with a search for lower electronic states, 2 runs (72 to 76 atoms): 62 to 150 s each on 16 vCPUs (AMD EPYC, Intel Xeon Platinum 8488C).", "HSE06-D3(BJ) single point in our DFT code, with a search for lower electronic states (72 atoms): 30 s on one H200.", "ωB97M-V single point in our DFT code, with a search for lower electronic states (72 atoms): 80 s on one H200.", "rev-vdW-DF2 single points on 3 structures in our DFT code, with a search for lower electronic states (76 atoms): 263 s on 16 vCPUs (AMD EPYC).", "RPBE single points on 3 structures in our DFT code, with a search for lower electronic states (76 atoms): 291 s on 16 vCPUs (AMD EPYC).", "HSE06-D3(BJ) single points on 3 structures in our DFT code, with a search for lower electronic states (76 atoms): 73 s on one H100.", "ωB97M-V single points on 3 structures in our DFT code, with a search for lower electronic states (76 atoms): 241 s on one H100.", "r²SCAN+rVV10 force constants by finite differences in our DFT code, 4 runs (72 to 76 atoms): 476 to 1,850 s each on 16 vCPUs (AMD EPYC, AMD EPYC 9755, Intel Xeon 6975P-C).", "r²SCAN+rVV10 force constants by finite differences in our DFT code (4 atoms): 52 s on 8 vCPUs (AMD EPYC).", "search for the lowest product with the learned potential PET-MAD and D3(BJ) (76 atoms): 338 s on 16 vCPUs (AMD EPYC).", "HSE06-D3(BJ) single point in our DFT code, with a search for lower electronic states (76 atoms): 28 s on one H100.", "ωB97M-V single point in our DFT code, with a search for lower electronic states (76 atoms): 84 s on one H100."]}